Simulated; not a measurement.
{"formula": "MnCo2", "space_group": "Cmmm", "property": "magnetic ground state among collinear orders", "method": {"name": "r²SCAN", "program": "dft", "known_error": "On metals of V to Ni other than oxides and halides in our tests, it told rightly whether a magnet has a net moment or is an antiferromagnet in 82 of 96, made strong magnets' net moments 14% too large on average, and gave moments to 13 of 22 that have no magnetic order. Its competing phases and elements may have used any of our builds. Put on one zero, their energies agreed within 0.13 meV per atom in nine of ten, but about one magnetic run in fifty ended in another state."}, "notes": ["The moments are spins alone, and a site's is that within a sphere whose radius is about 0.4 of its atom's shortest bond.", "A label such as Co1 counts that element's sites, in the structure's order.", "The polarisation is averaged over about 0.1 eV.", "Moments that are too large can reverse the polarisation's sign, as they do in iron.", "In our tests r²SCAN made most magnetic metals' net moments too large, a few by over half. A weak moment can be several times too large, and even a large one may not be real.", "r²SCAN's large moments on Mn made several metals' volumes over 5% too large in our tests."], "caution": "Some of these results are doubtful; see the notes after them.", "values": {"magnetic_order": "ferromagnetic", "kind_of_order_is_decided_in_this_method": true, "net_moment_μB_per_formula_unit": 6.9, "magnetisation_T": 2.3, "site_moments_μB": {"Mn": 3.31, "Co1": 2.18, "Co2": 1.94, "Co3": 1.81}, "spin_polarisation_at_fermi_level_percent": 24, "list_of_orders": [{"order": "parallel spins", "energy_meV_per_magnetic_atom": 0}, {"order": "spins opposed in none of the Co1–Co3 pairs at 2.41 Å, none of the Co1–Co2 pairs at 2.47 Å, none of the Co3–Mn pairs at 2.48 Å and all at 2.52 Å", "energy_meV_per_magnetic_atom": 109}, {"order": "spins opposed in none of the Co1–Co3 pairs at 2.41 Å, all of the Co1–Co2 pairs at 2.47 Å, none of the Co3–Mn pairs at 2.48 Å and none at 2.52 Å", "energy_meV_per_magnetic_atom": 166}, {"order": "spins opposed in all of the Co1–Co3 pairs at 2.41 Å, all of the Co1–Co2 pairs at 2.47 Å, none of the Co3–Mn pairs at 2.48 Å and none at 2.52 Å", "energy_meV_per_magnetic_atom": 238}]}, "structure": {"cell": {"a": 4.044, "b": 12.132, "c": 2.847}, "sites": [["Mn", "4i", 0, 0.331, 0], ["Co", "2a", 0, 0, 0], ["Co", "2c", 0.5, 0, 0.5], ["Co", "4j", 0, 0.16, 0.5]], "relaxed_in": "r²SCAN", "starting_structure": "a calculated one from the Alexandria database"}, "ground_state": {"method": "r²SCAN", "program": "dft", "energy_above_hull_meV_per_atom": 0}, "notes_on_the_results": {"notes": ["By their coarse meshes of k-points, the list's energies can be several meV off.", "The crystal's relaxation moved far from the starting structure.", "This is the lowest state found from 35 collinear starts. The list's distances and energies, per Mn or Co atom, are from rougher runs with fewer k-points, on the structure relaxed from parallel spins. With the two compared states relaxed and with the full k-points, the best other state lies 99 meV per Mn or Co atom higher. The list leaves out further states, from +210 up."]}}